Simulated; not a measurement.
{"pair": "He–Ba", "atomic_numbers": [2, 56], "series": ["Short-range repulsion between He and another atom", "Short-range repulsion between Ba and another atom"], "about": "The energy of two neutral atoms as they're pushed together, over that of the separate atoms in the same method. It sets how an ion scatters and slows in plasma etching, sputtering and implantation. Each value is that of the lowest electronic state found with the nuclei at rest. A real collision can be too fast to stay in that state, and can eject electrons, and in a solid the neighbours change the last few eV.", "method": "All-electron calculations in PySCF, spin-unrestricted, with scalar relativity (spin-free X2C), Gaussian nuclei, density fitting and no spin–orbit coupling. The basis is Dyall's uncontracted all-electron triple-zeta one, to which we added even-tempered diffuse functions, and d and f functions in its gaps. It has no counterpoise correction. Of the functionals, r²SCAN is the main one, and only ωB97M-V has a term for dispersion.", "search": "At each distance r²SCAN searched the spins and the numbers of filled σ, π, δ and φ orbitals, in the like double-zeta basis, with real orbitals and the symmetry C2v. It moved one electron at a time, tried the neighbouring distances' configurations and orbitals, and tried opposite spins on the two atoms. The other methods ranked up to twelve of its configurations within 2 eV of its lowest, in that basis. Its own lowest few and each of theirs were then run in the triple-zeta basis, where each method gives its lowest. They all start from r²SCAN's orbitals, so they can miss a state that it puts higher or lacks, as where Hartree–Fock would part the two spins further, or slide into another of the same symmetry. No solution's stability was tested, so one may be a saddle point, and too high. For each free atom, up to eight within 2 eV were run in every method. A d-block atom was also run from every high-spin filling of its s and d orbitals, and of their hybrids. Under about 100 eV, Hartree–Fock then made a like search of its own for the pair, and gives the lower of its two results. MP2 and CCSD(T) weren't run on that search's states.", "correlated_methods": "CCSD(T) is unrestricted MP2 in the triple-zeta basis, plus the difference between CCSD(T) and MP2 in the double-zeta one, without its highest empty orbitals. For the pair it's the lowest over the configurations that are lowest in r²SCAN, ωB97M-V or MP2. A run with an amplitude over 0.6 has broken down, and isn't counted, for the pair or for an atom. CCSD(T) also needs the same Hartree–Fock determinant in both bases. So under 100 eV it isn't given where a jump in the difference between their MP2 correlation energies suggests otherwise, as at about 0.2% of points. MP2 and CCSD(T) correlate the outer 30 of the 58 electrons, and are given only at distances where a gap still lies between those and the rest. In MP2 tests of four heavy pairs that freeze shallow shells, that raised the repulsion by up to 4% at 20 to 110 eV, and by up to 16% at a few eV.", "formulas": "ZBL, Kr–C and Molière aren't calculations of this pair. They're the general screened Coulomb formulas that simulators of sputtering and implantation use, with the last two on Firsov's screening length, as in SDTrimSP's manual (Mutzke et al., report IPP 2019-02).", "numerical_checks": "A sample of 89 pairs was searched again, about twice as widely. Atoms with open d shells are the hardest to search, and there is one such atom in 39 of those pairs, and two in 14. Of the sample's 1845 distances, the second search was over 0.05 eV lower at 5 (at worst by 0.08 eV, for Mg–La at 2.2 Å, or 4% of its energy of 2.11 eV), and the first at 4 (at worst by 0.12 eV, for Br–Zr at 2 Å, or 7.1% of its energy of -1.67 eV). At 24 test geometries of 12 pairs, a much finer grid, exact integrals on the same density, and dropping fewer nearly dependent functions each moved r²SCAN's repulsion by at most 0.004 eV, and at most 0.7%.", "lab_check": "This sort of pair hasn't been checked against measurements, which we have only for pairs of noble gases. Pairs of noble gases missed our check against 26 curves of 14 pairs, which were fitted to the scattering of fast beams between 1954 and 1974, and mostly come from one review (Leonas, Sov. Phys. Usp. 15, 266 (1973)). At the middles of those curves, from 0.4 to 78 eV, r²SCAN's closest approach is off by a mean 5.4% (the mark was 5%, the signed mean is +3.7% and the worst 13%), CCSD(T)'s by 5.4% and the ZBL formula's by 9.7%. In its changes between pairs, of a mean 0.61 Å, r²SCAN is off by 21% (the mark was a third), with the right sign in 219 of the 222 over 0.1 Å.", "free_atoms_in_r²SCAN": {"He": {"spin": 0, "highest_filled_level_eV": -16.54}, "Ba": {"spin": 0, "highest_filled_level_eV": -3.21}}, "energies_eV": [{"distance_Å": 0.1, "r²SCAN": 7460.1, "LDA": 7457.4, "PBE0": 7459.6, "ωB97M-V": 7460.4, "Hartree–Fock": 7465.2, "MP2": 7462.6, "CCSD(T)": 7462.0, "ZBL": 7820.1, "Kr–C": 7582.0, "Molière": 7247.5}, {"distance_Å": 0.125, "r²SCAN": 5173.3, "LDA": 5170.5, "PBE0": 5172.7, "ωB97M-V": 5173.2, "Hartree–Fock": 5178.4, "MP2": 5175.4, "CCSD(T)": 5175.1, "ZBL": 5424.6, "Kr–C": 5219.7, "Molière": 4998.3}, {"distance_Å": 0.15, "r²SCAN": 3794.6, "LDA": 3791.6, "PBE0": 3794.1, "ωB97M-V": 3794.6, "Hartree–Fock": 3799.8, "MP2": 3796.8, "CCSD(T)": 3796.7, "ZBL": 3950.1, "Kr–C": 3781.7, "Molière": 3627.6}, {"distance_Å": 0.2, "r²SCAN": 2260.6, "LDA": 2257.5, "PBE0": 2260.4, "ωB97M-V": 2260.8, "Hartree–Fock": 2265.9, "MP2": 2263.2, "CCSD(T)": 2263.2, "ZBL": 2300.4, "Kr–C": 2194.5, "Molière": 2120.1}, {"distance_Å": 0.25, "r²SCAN": 1442.0, "LDA": 1439.3, "PBE0": 1442.0, "ωB97M-V": 1442.2, "Hartree–Fock": 1446.7, "MP2": 1444.3, "CCSD(T)": 1444.3, "ZBL": 1453.3, "Kr–C": 1388.8, "Molière": 1362.4}, {"distance_Å": 0.3, "r²SCAN": 963.1, "LDA": 960.8, "PBE0": 962.9, "ωB97M-V": 963.1, "Hartree–Fock": 967.2, "MP2": 965.0, "CCSD(T)": 964.9, "ZBL": 969.4, "Kr–C": 929.5, "Molière": 933.8}, {"distance_Å": 0.35, "r²SCAN": 672.2, "LDA": 670.1, "PBE0": 672.0, "ωB97M-V": 672.1, "Hartree–Fock": 676.0, "MP2": 673.9, "CCSD(T)": 673.8, "ZBL": 673.0, "Kr–C": 647.1, "Molière": 670.0}, {"distance_Å": 0.4, "r²SCAN": 488.4, "LDA": 486.3, "PBE0": 488.2, "ωB97M-V": 488.4, "Hartree–Fock": 492.4, "MP2": 490.1, "CCSD(T)": 490.1, "ZBL": 481.9, "Kr–C": 464.1, "Molière": 497.1}, {"distance_Å": 0.45, "r²SCAN": 366.6, "LDA": 364.6, "PBE0": 366.6, "ωB97M-V": 366.8, "Hartree–Fock": 370.9, "MP2": 368.5, "CCSD(T)": 368.5, "ZBL": 353.9, "Kr–C": 340.7, "Molière": 378.0}, {"distance_Å": 0.5, "r²SCAN": 281.6, "LDA": 279.6, "PBE0": 281.6, "ωB97M-V": 281.9, "Hartree–Fock": 286.0, "MP2": 283.5, "CCSD(T)": 283.4, "ZBL": 265.4, "Kr–C": 255.0, "Molière": 292.8}, {"distance_Å": 0.6, "r²SCAN": 172.0, "LDA": 170.3, "PBE0": 172.2, "ωB97M-V": 172.5, "Hartree–Fock": 176.1, "MP2": 173.5, "CCSD(T)": 173.6, "ZBL": 156.8, "Kr–C": 149.7, "Molière": 182.7}, {"distance_Å": 0.7, "r²SCAN": 107.9, "LDA": 106.7, "PBE0": 108.2, "ωB97M-V": 108.4, "Hartree–Fock": 111.1, "MP2": 109.4, "CCSD(T)": 109.1, "ZBL": 97.5, "Kr–C": 92.29, "Molière": 118.2}, {"distance_Å": 0.8, "r²SCAN": 69.71, "LDA": 68.75, "PBE0": 70.0, "ωB97M-V": 70.16, "Hartree–Fock": 72.19, "MP2": 70.62, "CCSD(T)": 70.59, "ZBL": 62.99, "Kr–C": 59.1, "Molière": 78.38}, {"distance_Å": 0.9, "r²SCAN": 46.65, "LDA": 45.82, "PBE0": 46.87, "ωB97M-V": 47.03, "Hartree–Fock": 48.6, "MP2": 47.35, "CCSD(T)": 47.29, "ZBL": 41.91, "Kr–C": 38.99, "Molière": 52.86}, {"distance_Å": 1.0, "r²SCAN": 32.31, "LDA": 31.5, "PBE0": 32.42, "ωB97M-V": 32.58, "Hartree–Fock": 33.86, "MP2": 32.83, "CCSD(T)": 32.76, "ZBL": 28.55, "Kr–C": 26.33, "Molière": 36.12}, {"distance_Å": 1.1, "r²SCAN": 22.98, "LDA": 22.17, "PBE0": 22.98, "ωB97M-V": 23.16, "Hartree–Fock": 24.25, "MP2": 23.35, "CCSD(T)": 23.3, "ZBL": 19.83, "Kr–C": 18.11, "Molière": 24.94}, {"distance_Å": 1.2, "r²SCAN": 16.58, "LDA": 15.8, "PBE0": 16.52, "ωB97M-V": 16.7, "Hartree–Fock": 17.65, "MP2": 16.86, "CCSD(T)": 16.82, "ZBL": 14.0, "Kr–C": 12.64, "Molière": 17.36}, {"distance_Å": 1.3, "r²SCAN": 12.01, "LDA": 11.3, "PBE0": 11.93, "ωB97M-V": 12.11, "Hartree–Fock": 12.91, "MP2": 12.23, "CCSD(T)": 12.21, "ZBL": 10.03, "Kr–C": 8.931, "Molière": 12.17}, {"distance_Å": 1.4, "r²SCAN": 8.682, "LDA": 8.055, "PBE0": 8.603, "ωB97M-V": 8.776, "Hartree–Fock": 9.44, "MP2": 8.868, "CCSD(T)": 8.86, "ZBL": 7.283, "Kr–C": 6.367, "Molière": 8.586}, {"distance_Å": 1.5, "r²SCAN": 6.254, "LDA": 5.712, "PBE0": 6.181, "ωB97M-V": 6.336, "Hartree–Fock": 6.882, "MP2": 6.411, "CCSD(T)": 6.404, "ZBL": 5.351, "Kr–C": 4.575, "Molière": 6.087}, {"distance_Å": 1.6, "r²SCAN": 4.488, "LDA": 4.029, "PBE0": 4.427, "ωB97M-V": 4.559, "Hartree–Fock": 5.005, "MP2": 4.625, "CCSD(T)": 4.614, "ZBL": 3.976, "Kr–C": 3.308, "Molière": 4.335}, {"distance_Å": 1.8, "r²SCAN": 2.306, "LDA": 1.992, "PBE0": 2.275, "ωB97M-V": 2.364, "Hartree–Fock": 2.66, "MP2": 2.425, "CCSD(T)": 2.402, "ZBL": 2.262, "Kr–C": 1.756, "Molière": 2.223}, {"distance_Å": 2.0, "r²SCAN": 1.22, "LDA": 1.011, "PBE0": 1.213, "ωB97M-V": 1.27, "Hartree–Fock": 1.47, "MP2": 1.328, "CCSD(T)": 1.296, "ZBL": 1.334, "Kr–C": 0.946, "Molière": 1.155}, {"distance_Å": 2.2, "r²SCAN": 0.7, "LDA": 0.561, "PBE0": 0.704, "ωB97M-V": 0.74, "Hartree–Fock": 0.882, "MP2": 0.794, "CCSD(T)": 0.758, "ZBL": 0.812, "Kr–C": 0.516, "Molière": 0.606}, {"distance_Å": 2.4, "r²SCAN": 0.455, "LDA": 0.355, "PBE0": 0.459, "ωB97M-V": 0.482, "Hartree–Fock": 0.589, "MP2": 0.527, "CCSD(T)": 0.494, "ZBL": 0.507, "Kr–C": 0.284, "Molière": 0.32}, {"distance_Å": 2.6, "r²SCAN": 0.334, "LDA": 0.251, "PBE0": 0.329, "ωB97M-V": 0.345, "Hartree–Fock": 0.432, "MP2": 0.381, "CCSD(T)": 0.355, "ZBL": 0.324, "Kr–C": 0.157, "Molière": 0.171}, {"distance_Å": 2.8, "r²SCAN": 0.265, "LDA": 0.184, "PBE0": 0.248, "ωB97M-V": 0.259, "Hartree–Fock": 0.335, "MP2": 0.288, "CCSD(T)": 0.269, "ZBL": 0.211, "Kr–C": 0.088, "Molière": 0.091}, {"distance_Å": 3.0, "r²SCAN": 0.218, "LDA": 0.134, "PBE0": 0.187, "ωB97M-V": 0.195, "Hartree–Fock": 0.264, "MP2": 0.219, "CCSD(T)": 0.207, "ZBL": 0.139, "Kr–C": 0.049, "Molière": 0.049}, {"distance_Å": 3.25, "r²SCAN": 0.168, "LDA": 0.085, "PBE0": 0.129, "ωB97M-V": 0.132, "Hartree–Fock": 0.195, "MP2": 0.152, "CCSD(T)": 0.147, "ZBL": 0.084, "Kr–C": 0.024, "Molière": 0.023}, {"distance_Å": 3.5, "r²SCAN": 0.124, "LDA": 0.05, "PBE0": 0.085, "ωB97M-V": 0.085, "Hartree–Fock": 0.14, "MP2": 0.101, "CCSD(T)": 0.101, "ZBL": 0.051, "Kr–C": 0.012, "Molière": 0.011}, {"distance_Å": 3.75, "r²SCAN": 0.085, "LDA": 0.026, "PBE0": 0.054, "ωB97M-V": 0.052, "Hartree–Fock": 0.099, "MP2": 0.065, "CCSD(T)": 0.067, "ZBL": 0.032, "Kr–C": 0.006, "Molière": 0.005}, {"distance_Å": 4.0, "r²SCAN": 0.08, "LDA": 0.011, "PBE0": 0.032, "ωB97M-V": 0.03, "Hartree–Fock": 0.068, "MP2": 0.04, "CCSD(T)": 0.043, "ZBL": 0.02, "Kr–C": 0.003, "Molière": 0.002}], "closest_approach": {"about": "The turning point of a head-on collision with that energy in the centre-of-mass frame, by interpolating each method's energies.", "values": [{"energy_eV": 1, "distance_Å": {"r²SCAN": 2.068, "LDA": 2.004, "PBE0": 2.067, "ωB97M-V": 2.084, "Hartree–Fock": 2.146, "MP2": 2.105, "CCSD(T)": 2.092, "ZBL": 2.115, "Kr–C": 1.982, "Molière": 2.044}, "formulas'_errors_in_%_of_r²SCAN's_distance": {"ZBL": 2.3, "Kr–C": -4.1, "Molière": -1.1}, "of_the_methods_but_Hartree–Fock": {"spread_in_%_of_r²SCAN's_distance": 4.9, "against_ZBL": "all stop the atoms closer together"}}, {"energy_eV": 3, "distance_Å": {"r²SCAN": 1.72, "LDA": 1.683, "PBE0": 1.716, "ωB97M-V": 1.726, "Hartree–Fock": 1.761, "MP2": 1.733, "CCSD(T)": 1.731, "ZBL": 1.698, "Kr–C": 1.63, "Molière": 1.71}, "formulas'_errors_in_%_of_r²SCAN's_distance": {"ZBL": -1.3, "Kr–C": -5.2, "Molière": -0.6}, "of_the_methods_but_Hartree–Fock": {"spread_in_%_of_r²SCAN's_distance": 2.9, "against_ZBL": "they disagree on the sign"}}, {"energy_eV": 10, "distance_Å": {"r²SCAN": 1.356, "LDA": 1.336, "PBE0": 1.354, "ωB97M-V": 1.36, "Hartree–Fock": 1.382, "MP2": 1.363, "CCSD(T)": 1.362, "ZBL": 1.301, "Kr–C": 1.267, "Molière": 1.356}, "formulas'_errors_in_%_of_r²SCAN's_distance": {"ZBL": -4.1, "Kr–C": -6.6, "Molière": 0.0}, "of_the_methods_but_Hartree–Fock": {"spread_in_%_of_r²SCAN's_distance": 2.0, "against_ZBL": "all stop the atoms farther apart"}}, {"energy_eV": 30, "distance_Å": {"r²SCAN": 1.021, "LDA": 1.014, "PBE0": 1.022, "ωB97M-V": 1.024, "Hartree–Fock": 1.035, "MP2": 1.026, "CCSD(T)": 1.025, "ZBL": 0.987, "Kr–C": 0.966, "Molière": 1.05}, "formulas'_errors_in_%_of_r²SCAN's_distance": {"ZBL": -3.4, "Kr–C": -5.4, "Molière": 2.8}, "of_the_methods_but_Hartree–Fock": {"spread_in_%_of_r²SCAN's_distance": 1.2, "against_ZBL": "all stop the atoms farther apart"}}, {"energy_eV": 100, "distance_Å": {"r²SCAN": 0.717, "LDA": 0.714, "PBE0": 0.718, "ωB97M-V": 0.718, "Hartree–Fock": 0.724, "MP2": 0.72, "CCSD(T)": 0.72, "ZBL": 0.694, "Kr–C": 0.683, "Molière": 0.74}, "formulas'_errors_in_%_of_r²SCAN's_distance": {"ZBL": -3.1, "Kr–C": -4.8, "Molière": 3.2}, "of_the_methods_but_Hartree–Fock": {"spread_in_%_of_r²SCAN's_distance": 0.8, "against_ZBL": "all stop the atoms farther apart"}}, {"energy_eV": 300, "distance_Å": {"r²SCAN": 0.4878, "LDA": 0.4865, "PBE0": 0.4878, "ωB97M-V": 0.488, "Hartree–Fock": 0.4906, "MP2": 0.489, "CCSD(T)": 0.489, "ZBL": 0.4783, "Kr–C": 0.4716, "Molière": 0.4951}, "formulas'_errors_in_%_of_r²SCAN's_distance": {"ZBL": -1.9, "Kr–C": -3.3, "Molière": 1.5}, "of_the_methods_but_Hartree–Fock": {"spread_in_%_of_r²SCAN's_distance": 0.5, "against_ZBL": "all stop the atoms farther apart"}}, {"energy_eV": 1000, "distance_Å": {"r²SCAN": 0.2951, "LDA": 0.2948, "PBE0": 0.2951, "ωB97M-V": 0.2951, "Hartree–Fock": 0.2956, "MP2": 0.2953, "CCSD(T)": 0.2953, "ZBL": 0.296, "Kr–C": 0.2905, "Molière": 0.2904}, "formulas'_errors_in_%_of_r²SCAN's_distance": {"ZBL": 0.3, "Kr–C": -1.6, "Molière": -1.6}, "of_the_methods_but_Hartree–Fock": {"spread_in_%_of_r²SCAN's_distance": 0.2, "against_ZBL": "all stop the atoms closer together"}}, {"energy_eV": 3000, "distance_Å": {"r²SCAN": 0.1714, "LDA": 0.1713, "PBE0": 0.1714, "ωB97M-V": 0.1714, "Hartree–Fock": 0.1716, "MP2": 0.1715, "CCSD(T)": 0.1715, "ZBL": 0.1743, "Kr–C": 0.17, "Molière": 0.1665}, "formulas'_errors_in_%_of_r²SCAN's_distance": {"ZBL": 1.6, "Kr–C": -0.8, "Molière": -2.9}, "of_the_methods_but_Hartree–Fock": {"spread_in_%_of_r²SCAN's_distance": 0.1, "against_ZBL": "all stop the atoms closer together"}}]}, "momentum_transfer_cross_section": {"about": "The classical scattering integral of 1 − cos θ over the impact area, at that energy in the centre-of-mass frame, by our own quadrature. A calculated curve counts only where it's positive, so the pair's attraction is left out. The nuclear stopping is the energy that the moving atom loses to one at rest, integrated over the impact area, and so is that area times half its loss in a head-on collision. It's for the elements' mean masses, and leaves out electronic stopping.", "values": [{"energy_eV": 100, "area_Å²": {"r²SCAN": 2.04, "LDA": 2.02, "PBE0": 2.04, "ωB97M-V": 2.05, "Hartree–Fock": 2.08, "MP2": 2.06, "CCSD(T)": 2.05, "ZBL": 1.91, "Kr–C": 1.84, "Molière": 2.19}, "formulas'_errors_in_%_of_r²SCAN's_area": {"ZBL": -6.2, "Kr–C": -9.5, "Molière": 7.3}, "nuclear_stopping": {"He on Ba": {"energy_in_the_laboratory_eV": 103, "eV_Å²": {"r²SCAN": 11.5, "ZBL": 10.8}}, "Ba on He": {"energy_in_the_laboratory_eV": 3531, "eV_Å²": {"r²SCAN": 396.0, "ZBL": 372.0}}}}, {"energy_eV": 300, "area_Å²": {"r²SCAN": 1.01, "LDA": 1.0, "PBE0": 1.01, "ωB97M-V": 1.01, "Hartree–Fock": 1.02, "MP2": 1.01, "CCSD(T)": 1.01, "ZBL": 0.95, "Kr–C": 0.923, "Molière": 1.06}, "formulas'_errors_in_%_of_r²SCAN's_area": {"ZBL": -5.6, "Kr–C": -8.3, "Molière": 4.9}, "nuclear_stopping": {"He on Ba": {"energy_in_the_laboratory_eV": 309, "eV_Å²": {"r²SCAN": 17.1, "ZBL": 16.2}}, "Ba on He": {"energy_in_the_laboratory_eV": 10593, "eV_Å²": {"r²SCAN": 587.0, "ZBL": 554.0}}}}, {"energy_eV": 1000, "area_Å²": {"r²SCAN": 0.394, "LDA": 0.393, "PBE0": 0.394, "ωB97M-V": 0.394, "Hartree–Fock": 0.396, "MP2": 0.395, "CCSD(T)": 0.395, "ZBL": 0.39, "Kr–C": 0.378, "Molière": 0.396}, "formulas'_errors_in_%_of_r²SCAN's_area": {"ZBL": -1.0, "Kr–C": -4.0, "Molière": 0.5}, "nuclear_stopping": {"He on Ba": {"energy_in_the_laboratory_eV": 1029, "eV_Å²": {"r²SCAN": 22.3, "ZBL": 22.1}}, "Ba on He": {"energy_in_the_laboratory_eV": 35309, "eV_Å²": {"r²SCAN": 765.0, "ZBL": 758.0}}}}, {"energy_eV": 3000, "area_Å²": {"r²SCAN": 0.147, "LDA": 0.147, "PBE0": 0.147, "ωB97M-V": 0.147, "Hartree–Fock": 0.148, "MP2": 0.148, "CCSD(T)": 0.148, "ZBL": 0.149, "Kr–C": 0.143, "Molière": 0.14}, "formulas'_errors_in_%_of_r²SCAN's_area": {"ZBL": 1.2, "Kr–C": -3.1, "Molière": -4.9}, "nuclear_stopping": {"He on Ba": {"energy_in_the_laboratory_eV": 3087, "eV_Å²": {"r²SCAN": 25.0, "ZBL": 25.3}}, "Ba on He": {"energy_in_the_laboratory_eV": 105928, "eV_Å²": {"r²SCAN": 859.0, "ZBL": 869.0}}}}]}, "electronic_states": {"about": "In r²SCAN. The screening is the energy as a share of the bare nuclei's repulsion. The spin is the excess of electrons with one spin over those with the other, or 2S. Where S² is well over S(S + 1), the determinant mixes several spin states, and its spin needn't be the true ground state's. Other methods' spins are given where their lowest configuration's differs. A dipole is positive if the second atom's end is. The next configuration's energy is over the lowest's, and is given only where one that was run lies within 1 eV. It has to differ in its numbers of σ, π, δ or φ electrons, or of doubly filled orbitals.", "values": [{"distance_Å": 0.1, "screening": 0.463, "electrons": "25 σ, 25 π, 8 δ", "spin": 2, "S²": 2.5, "highest_filled_level_eV": -3.06, "dipole_D": 1.53, "spin_in_other_methods": {"ωB97M-V": 0, "MP2": 0, "CCSD(T)": 0}, "next_configuration_eV": 0.1, "starts_tried": 19}, {"distance_Å": 0.125, "screening": 0.401, "electrons": "26 σ, 24 π, 8 δ", "spin": 0, "S²": 0.0, "highest_filled_level_eV": -3.25, "dipole_D": 1.58, "next_configuration_eV": 0.34, "starts_tried": 14}, {"distance_Å": 0.15, "screening": 0.353, "electrons": "26 σ, 24 π, 8 δ", "spin": 0, "S²": 0.0, "highest_filled_level_eV": -3.27, "dipole_D": 1.5, "next_configuration_eV": 0.14, "starts_tried": 16}, {"distance_Å": 0.2, "screening": 0.28, "electrons": "25 σ, 25 π, 8 δ", "spin": 2, "S²": 2.0, "highest_filled_level_eV": -1.92, "dipole_D": 0.24, "spin_in_other_methods": {"PBE0": 0, "ωB97M-V": 0, "Hartree–Fock": 0, "MP2": 0, "CCSD(T)": 0}, "next_configuration_eV": 0.25, "starts_tried": 16}, {"distance_Å": 0.25, "screening": 0.224, "electrons": "25 σ, 25 π, 8 δ", "spin": 2, "S²": 2.0, "highest_filled_level_eV": -1.96, "dipole_D": 0.35, "spin_in_other_methods": {"PBE0": 0, "ωB97M-V": 0, "Hartree–Fock": 0, "MP2": 0, "CCSD(T)": 0}, "next_configuration_eV": 0.4, "starts_tried": 17}, {"distance_Å": 0.3, "screening": 0.179, "electrons": "25 σ, 25 π, 8 δ", "spin": 2, "S²": 2.0, "highest_filled_level_eV": -1.88, "dipole_D": 0.56, "spin_in_other_methods": {"PBE0": 0, "ωB97M-V": 0, "Hartree–Fock": 0, "MP2": 0, "CCSD(T)": 0}, "next_configuration_eV": 0.2, "starts_tried": 15}, {"distance_Å": 0.35, "screening": 0.146, "electrons": "26 σ, 24 π, 8 δ", "spin": 0, "S²": 0.0, "highest_filled_level_eV": -3.21, "dipole_D": 2.56, "next_configuration_eV": 0.25, "starts_tried": 12}, {"distance_Å": 0.4, "screening": 0.121, "electrons": "26 σ, 24 π, 8 δ", "spin": 0, "S²": 0.0, "highest_filled_level_eV": -3.14, "dipole_D": 3.05, "next_configuration_eV": 0.5, "starts_tried": 12}, {"distance_Å": 0.45, "screening": 0.102, "electrons": "26 σ, 24 π, 8 δ", "spin": 0, "S²": 0.0, "highest_filled_level_eV": -3.08, "dipole_D": 3.13, "next_configuration_eV": 0.31, "starts_tried": 12}, {"distance_Å": 0.5, "screening": 0.0873, "electrons": "26 σ, 24 π, 8 δ", "spin": 0, "S²": 0.59, "highest_filled_level_eV": -3.05, "dipole_D": 0.94, "next_configuration_eV": 0.1, "starts_tried": 13}, {"distance_Å": 0.6, "screening": 0.064, "electrons": "26 σ, 24 π, 8 δ", "spin": 0, "S²": 0.67, "highest_filled_level_eV": -3.0, "dipole_D": 0.2, "next_configuration_eV": 0.1, "starts_tried": 17}, {"distance_Å": 0.7, "screening": 0.0468, "electrons": "25 σ, 25 π, 8 δ", "spin": 2, "S²": 2.01, "highest_filled_level_eV": -2.31, "dipole_D": 0.24, "spin_in_other_methods": {"LDA": 0, "PBE0": 0, "ωB97M-V": 0, "Hartree–Fock": 0, "MP2": 0, "CCSD(T)": 0}, "next_configuration_eV": 0.18, "starts_tried": 18}, {"distance_Å": 0.8, "screening": 0.0346, "electrons": "25 σ, 25 π, 8 δ", "spin": 2, "S²": 2.01, "highest_filled_level_eV": -2.41, "dipole_D": 1.14, "spin_in_other_methods": {"LDA": 0, "PBE0": 0, "ωB97M-V": 0, "Hartree–Fock": 0, "MP2": 0, "CCSD(T)": 0}, "next_configuration_eV": 0.21, "starts_tried": 17}, {"distance_Å": 0.9, "screening": 0.026, "electrons": "25 σ, 25 π, 8 δ", "spin": 2, "S²": 2.01, "highest_filled_level_eV": -2.44, "dipole_D": 1.85, "spin_in_other_methods": {"LDA": 0, "PBE0": 0, "ωB97M-V": 0, "Hartree–Fock": 0, "MP2": 0, "CCSD(T)": 0}, "next_configuration_eV": 0.17, "starts_tried": 17}, {"distance_Å": 1.0, "screening": 0.02, "electrons": "25 σ, 25 π, 8 δ", "spin": 2, "S²": 2.01, "highest_filled_level_eV": -2.43, "dipole_D": 2.29, "spin_in_other_methods": {"LDA": 0, "PBE0": 0, "ωB97M-V": 0, "Hartree–Fock": 0, "MP2": 0, "CCSD(T)": 0}, "next_configuration_eV": 0.1, "starts_tried": 17}, {"distance_Å": 1.1, "screening": 0.0157, "electrons": "25 σ, 25 π, 8 δ", "spin": 2, "S²": 2.0, "highest_filled_level_eV": -2.39, "dipole_D": 2.46, "spin_in_other_methods": {"LDA": 0, "PBE0": 0, "ωB97M-V": 0, "Hartree–Fock": 0, "MP2": 0, "CCSD(T)": 0}, "next_configuration_eV": 0.04, "starts_tried": 16}, {"distance_Å": 1.2, "screening": 0.0123, "electrons": "26 σ, 24 π, 8 δ", "spin": 0, "S²": 0.0, "highest_filled_level_eV": -3.29, "dipole_D": 2.88, "next_configuration_eV": 0.01, "starts_tried": 16}, {"distance_Å": 1.3, "screening": 0.00968, "electrons": "26 σ, 24 π, 8 δ", "spin": 0, "S²": 0.0, "highest_filled_level_eV": -3.24, "dipole_D": 2.5, "next_configuration_eV": 0.06, "starts_tried": 16}, {"distance_Å": 1.4, "screening": 0.00754, "electrons": "26 σ, 24 π, 8 δ", "spin": 0, "S²": 0.0, "highest_filled_level_eV": -3.18, "dipole_D": 1.98, "next_configuration_eV": 0.1, "starts_tried": 16}, {"distance_Å": 1.5, "screening": 0.00582, "electrons": "26 σ, 24 π, 8 δ", "spin": 0, "S²": 0.0, "highest_filled_level_eV": -3.13, "dipole_D": 1.4, "next_configuration_eV": 0.13, "starts_tried": 16}, {"distance_Å": 1.6, "screening": 0.00445, "electrons": "26 σ, 24 π, 8 δ", "spin": 0, "S²": 0.0, "highest_filled_level_eV": -3.08, "dipole_D": 0.82, "next_configuration_eV": 0.15, "starts_tried": 16}, {"distance_Å": 1.8, "screening": 0.00257, "electrons": "26 σ, 24 π, 8 δ", "spin": 0, "S²": 0.0, "highest_filled_level_eV": -3.02, "dipole_D": -0.22, "next_configuration_eV": 0.2, "starts_tried": 16}, {"distance_Å": 2.0, "screening": 0.00151, "electrons": "26 σ, 24 π, 8 δ", "spin": 0, "S²": 0.0, "highest_filled_level_eV": -2.99, "dipole_D": -0.99, "next_configuration_eV": 0.23, "starts_tried": 16}, {"distance_Å": 2.2, "screening": 0.000955, "electrons": "26 σ, 24 π, 8 δ", "spin": 0, "S²": 0.0, "highest_filled_level_eV": -2.99, "dipole_D": -1.48, "next_configuration_eV": 0.25, "starts_tried": 16}, {"distance_Å": 2.4, "screening": 0.000677, "electrons": "26 σ, 24 π, 8 δ", "spin": 0, "S²": 0.0, "highest_filled_level_eV": -3.0, "dipole_D": -1.76, "next_configuration_eV": 0.28, "starts_tried": 16}, {"distance_Å": 2.6, "screening": 0.000538, "electrons": "26 σ, 24 π, 8 δ", "spin": 0, "S²": 0.0, "highest_filled_level_eV": -3.03, "dipole_D": -1.86, "next_configuration_eV": 0.3, "starts_tried": 16}, {"distance_Å": 2.8, "screening": 0.00046, "electrons": "26 σ, 24 π, 8 δ", "spin": 0, "S²": 0.0, "highest_filled_level_eV": -3.06, "dipole_D": -1.83, "next_configuration_eV": 0.33, "starts_tried": 12}, {"distance_Å": 3.0, "screening": 0.000405, "electrons": "26 σ, 24 π, 8 δ", "spin": 0, "S²": 0.0, "highest_filled_level_eV": -3.09, "dipole_D": -1.7, "next_configuration_eV": 0.35, "starts_tried": 12}, {"distance_Å": 3.25, "screening": 0.000339, "electrons": "26 σ, 24 π, 8 δ", "spin": 0, "S²": 0.1, "highest_filled_level_eV": -3.11, "dipole_D": -1.59, "next_configuration_eV": 0.39, "starts_tried": 12}, {"distance_Å": 3.5, "screening": 0.00027, "electrons": "26 σ, 24 π, 8 δ", "spin": 0, "S²": 0.2, "highest_filled_level_eV": -3.12, "dipole_D": -1.3, "next_configuration_eV": 0.42, "starts_tried": 12}, {"distance_Å": 3.75, "screening": 0.000198, "electrons": "26 σ, 24 π, 8 δ", "spin": 0, "S²": 0.29, "highest_filled_level_eV": -3.14, "dipole_D": -0.91, "next_configuration_eV": 0.46, "starts_tried": 12}, {"distance_Å": 4.0, "screening": 0.000198, "electrons": "26 σ, 24 π, 8 δ", "spin": 0, "S²": 0.0, "highest_filled_level_eV": -3.21, "dipole_D": -0.66, "next_configuration_eV": 0.46, "starts_tried": 11}]}, "convergence_with_the_basis": [{"distance_Å": 0.15, "r²SCAN_eV": {"double_zeta": 3798.9, "triple_zeta": 3794.6, "quadruple_zeta": 3793.2}, "triple_over_quadruple_in_%": 0.0}, {"distance_Å": 0.5, "r²SCAN_eV": {"double_zeta": 284.2, "triple_zeta": 281.6, "quadruple_zeta": 280.7}, "triple_over_quadruple_in_%": 0.3}, {"distance_Å": 1.0, "r²SCAN_eV": {"double_zeta": 32.87, "triple_zeta": 32.31, "quadruple_zeta": 32.25}, "triple_over_quadruple_in_%": 0.2}, {"distance_Å": 1.8, "r²SCAN_eV": {"double_zeta": 2.314, "triple_zeta": 2.306, "quadruple_zeta": 2.313}, "triple_over_quadruple_in_%": -0.3}], "against_VASP": {"about": "How close VASP's PAW files can come. These are other runs than those above: r²SCAN without spin and with Fermi smearing of 0.3 eV, for the pair and its atoms, so that both codes treat spin and occupations alike. The values are free energies. VASP had its PBE-made files, a cubic box of 11 Å and the stated cutoff. Its error is against PySCF with all electrons, and includes those of its frozen cores, its overlapping spheres, its cutoff and its box, and that of PySCF's basis. The box's reached 3.5% in tests with Cs, at 3 eV. VASP's error is given as a percentage only where the all-electron repulsion is over 3 eV. A null is a run that didn't converge or finish, as VASP's may not where its spheres overlap far.", "values": [{"distance_Å": 0.6, "all_electrons_eV": 172.0, "VASP_eV": {"He and Ba_sv at 400 eV": 162.4, "He_GW and Ba_sv_GW at 900 eV": 163.9}, "error_in_%": {"He and Ba_sv at 400 eV": -5.6, "He_GW and Ba_sv_GW at 900 eV": -4.7}}, {"distance_Å": 0.7, "all_electrons_eV": 107.9, "VASP_eV": {"He and Ba_sv at 400 eV": 116.1, "He_GW and Ba_sv_GW at 900 eV": 106.7}, "error_in_%": {"He and Ba_sv at 400 eV": 7.6, "He_GW and Ba_sv_GW at 900 eV": -1.1}}, {"distance_Å": 0.8, "all_electrons_eV": 69.7, "VASP_eV": {"He and Ba_sv at 400 eV": 82.68, "He_GW and Ba_sv_GW at 900 eV": 69.7}, "error_in_%": {"He and Ba_sv at 400 eV": 18.6, "He_GW and Ba_sv_GW at 900 eV": 0.0}}, {"distance_Å": 0.9, "all_electrons_eV": 46.63, "VASP_eV": {"He and Ba_sv at 400 eV": 58.17, "He_GW and Ba_sv_GW at 900 eV": 46.61}, "error_in_%": {"He and Ba_sv at 400 eV": 24.7, "He_GW and Ba_sv_GW at 900 eV": 0.0}}, {"distance_Å": 1.0, "all_electrons_eV": 32.25, "VASP_eV": {"He and Ba_sv at 400 eV": 40.52, "He_GW and Ba_sv_GW at 900 eV": 32.16}, "error_in_%": {"He and Ba_sv at 400 eV": 25.6, "He_GW and Ba_sv_GW at 900 eV": -0.3}}, {"distance_Å": 1.1, "all_electrons_eV": 22.87, "VASP_eV": {"He and Ba_sv at 400 eV": 28.13, "He_GW and Ba_sv_GW at 900 eV": 22.8}, "error_in_%": {"He and Ba_sv at 400 eV": 23.0, "He_GW and Ba_sv_GW at 900 eV": -0.3}}, {"distance_Å": 1.2, "all_electrons_eV": 16.45, "VASP_eV": {"He and Ba_sv at 400 eV": 19.57, "He_GW and Ba_sv_GW at 900 eV": 16.45}, "error_in_%": {"He and Ba_sv at 400 eV": 18.9, "He_GW and Ba_sv_GW at 900 eV": 0.0}}, {"distance_Å": 1.3, "all_electrons_eV": 11.88, "VASP_eV": {"He and Ba_sv at 400 eV": 13.68, "He_GW and Ba_sv_GW at 900 eV": 11.92}, "error_in_%": {"He and Ba_sv at 400 eV": 15.1, "He_GW and Ba_sv_GW at 900 eV": 0.3}}, {"distance_Å": 1.4, "all_electrons_eV": 8.566, "VASP_eV": {"He and Ba_sv at 400 eV": 9.604, "He_GW and Ba_sv_GW at 900 eV": 8.607}, "error_in_%": {"He and Ba_sv at 400 eV": 12.1, "He_GW and Ba_sv_GW at 900 eV": 0.5}}, {"distance_Å": 1.5, "all_electrons_eV": 6.143, "VASP_eV": {"He and Ba_sv at 400 eV": 6.754, "He_GW and Ba_sv_GW at 900 eV": 6.175}, "error_in_%": {"He and Ba_sv at 400 eV": 9.9, "He_GW and Ba_sv_GW at 900 eV": 0.5}}, {"distance_Å": 1.6, "all_electrons_eV": 4.38, "VASP_eV": {"He and Ba_sv at 400 eV": 4.744, "He_GW and Ba_sv_GW at 900 eV": 4.4}, "error_in_%": {"He and Ba_sv at 400 eV": 8.3, "He_GW and Ba_sv_GW at 900 eV": 0.5}}]}, "run_times": ["a free atom's levels in PySCF, in r²SCAN and then Hartree–Fock, to choose its frozen core, 2 runs (1 atoms): 2 to 6 s each on 16 vCPUs (AMD EPYC).", "all-electron runs of a free atom in PySCF: a search of its configurations in r²SCAN, and then LDA, PBE0, ωB97M-V, Hartree–Fock, MP2 and CCSD(T), 2 runs (1 atoms): 6 to 151 s each on 16 vCPUs (AMD EPYC).", "all-electron runs of the pair at each distance in PySCF: a search of its configurations in r²SCAN, and then LDA, PBE0, ωB97M-V, Hartree–Fock, MP2 and CCSD(T) (2 atoms): 4,704 s on 32 vCPUs (Intel Xeon).", "a search of the pair's configurations, in all-electron Hartree–Fock in PySCF (2 atoms): 452 s on 16 vCPUs (AMD EPYC).", "all-electron r²SCAN single points without spin in PySCF, of the pair and its atoms (2 atoms): 58 s on 16 vCPUs (Intel Xeon)."]}